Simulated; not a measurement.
{"formula": "BaNiN", "space_group": "P4/mmm", "property": "electric field gradients and quadrupole couplings", "method": {"name": "r²SCAN", "program": "our DFT code", "known_error": "In our tests on 74 crystals, 83 quadrupole couplings of various elements lay typically 10% from the measured ones, and within 25% four times in five, though small ones can be far off."}, "notes": ["The gradients are for atoms at rest. Vzz is the tensor's principal value of largest size. A coupling is the size of eQVzz/h, for the isotope's tabulated quadrupole moment Q (Stone, IAEA, INDC(NDS)-0833, 2021).", "The gradient at Ni is less sure than the known error says. In our repeats of gradients over 0.3 × 10²¹ V/m² that passed our other checks, our DFT code's and VASP's sizes differed by over a quarter at 17 of 48 sites of Ni and 12 of 44 of Ir, against 4% of all others."], "caution": "Some of these results are doubtful; see the notes after them.", "structure": {"cell": {"a": 4.095, "c": 3.486}, "sites": [["Ba", "1a", 0, 0, 0], ["Ni", "1d", 0.5, 0.5, 0.5], ["N", "1c", 0.5, 0.5, 0]], "relaxed_in": "r²SCAN", "starting_structure": "a calculated one from the Alexandria database"}, "values": {"sites": {"Ba": {"Vzz_1e21_V_per_m2": 30.3, "asymmetry": 0.0, "isotope": "137Ba", "quadrupole_coupling_size_MHz": 173, "highest_NQR_line_MHz": 86.4}, "Ni": {"Vzz_1e21_V_per_m2": -2.98, "asymmetry": 0.0, "isotope": "61Ni", "quadrupole_coupling_size_MHz": 11.7, "highest_NQR_line_MHz": 5.84}, "N": {"Vzz_1e21_V_per_m2": -3.26, "asymmetry": 0.0, "Vzz_axis": "along c (towards a neighbouring Ni)", "isotope": "14N", "quadrupole_coupling_size_MHz": 1.61, "highest_NQR_line_MHz": 1.21}}}, "ground_state": {"method": "r²SCAN", "program": "our DFT code", "energy_above_hull_meV_per_atom": 12, "magnetic_order": "none"}, "notes_on_the_results": {"notes": ["By Löwdin's projections, N's p orbital along the axis of Vzz holds 1.49 electrons, and the two across it 1.38 each on average. These counts move charge from anions to cations, so they compare only between sites with like neighbours, and to about 0.03 electron. In our tests an imbalance of under 0.2 electron followed the gradient poorly.", "At Ba and Ni, a coarser mesh of k-points may change the gradient by up to a quarter, or by 0.04 × 10²¹ V/m² where it is small.", "The remaining notes are on the crystal's structure and ground state.", "The crystal lies 12 meV per atom above another structure of this formula, a measured one (COD 1534796) in space group Pnma."]}, "run_times": {"this_property": ["Our DFT code, r²SCAN single point with electric field gradients (3 atoms, 16,606 k-points): 12 s on 16 vCPUs (Intel Xeon).", "Our DFT code, r²SCAN single point with electric field gradients (3 atoms, 6,400 k-points): 22 s on 4 vCPUs (Intel Xeon).", "Our DFT code, r²SCAN single point (3 atoms, 3,328 k-points): 20 s on 4 vCPUs (Intel Xeon).", "Together these used 6.0 vCPU-minutes."]}}